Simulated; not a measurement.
{"formula": "Mn2SnSe4", "space_group": "Pnma", "property": "relaxed structure and formation energy", "method": {"name": "r²SCAN+rVV10", "program": "dft", "known_error": "On compounds with a large volume per atom in our tests, it missed measured formation enthalpies by 0.06 eV per atom and volumes by 1.7% on average. Its competing phases and elements may have used one too. Put on one zero, their energies agreed within 0.13 meV per atom in nine of ten, but about one magnetic run in fifty ended in another state."}, "notes": ["The values with spin–orbit coupling rest on a further run, with no atom moved and the spins started along c. All the others leave it out.", "The hull is built from a list of measured and predicted phases of these elements, in the same method. Most of those were relaxed by a learned potential and then loosely by DFT, which in a few left the potential's cell as it was.", "In our tests the cohesive energies of 22 transition metals missed by 0.4 eV per atom on average, and a compound carries its elements' errors in proportion.", "A label such as Mn1 counts that element's sites, in the structure's order.", "The formation energy is relative to antiferromagnetic δ-Mn (lower in r²SCAN+rVV10 than its usual form), grey Sn and trigonal Se.", "Our list of phases has no other structure of this formula, so none was compared.", "Without a U, the gap in r²SCAN+rVV10 of a compound with moments on an open d shell can be several times too narrow.", "r²SCAN+rVV10 can choose the wrong magnetic order, or give one to a crystal that really has none."], "structure": {"cell": {"a": 13.452, "b": 7.789, "c": 6.496}, "sites": [["Mn", "4a", 0, 0, 0], ["Mn", "4c", 0.2309, 0.25, 0.5009], ["Sn", "4c", 0.4116, 0.25, 0.0801], ["Se", "4c", 0.081, 0.25, 0.244], ["Se", "4c", 0.4078, 0.25, 0.694], ["Se", "8d", 0.1701, 0.0019, 0.7626]], "relaxed_in": "r²SCAN+rVV10", "before_relaxation": {"source": "a calculated one from the Materials Project", "space_group": "Pnma", "cell": {"a": 13.555, "b": 7.929, "c": 6.574}, "sites": [["Mn", "4a", 0, 0, 0], ["Mn", "4c", 0.2319, 0.25, 0.4996], ["Sn", "4c", 0.4115, 0.25, 0.0772], ["Se", "4c", 0.0812, 0.25, 0.2412], ["Se", "4c", 0.4076, 0.25, 0.6842], ["Se", "8d", 0.1697, 0.0009, 0.7637]]}}, "values": {"formation_energy_eV_per_atom": -0.687, "energy_above_hull_meV_per_atom": 35, "cohesive_energy_eV_per_atom": 3.71, "band_gap_eV": 0.54, "gap_is_direct": false, "least_direct_gap_eV": 0.64, "density_g_per_cm3": 5.31, "volume_Å3_per_atom": 24.31, "magnetic_order": "antiferromagnetic", "kind_of_order_is_decided_in_this_method": true, "net_moment_μB_per_formula_unit": 0.0, "formation_energy_with_spin_orbit_eV_per_atom": -0.684, "band_gap_with_spin_orbit_eV": 0.54, "dimensions_of_bonding": 3, "is_polar": false, "nearest_neighbours_Å": {"Sn–Se": 2.51, "Mn–Se": 2.62}, "neighbours": {"Mn1": "6 Se (2 at 2.63, 2 at 2.74 and 2 at 2.76 Å) [MnSe₆ octahedron, angles 83 to 97°]", "Mn2": "6 Se at 2.62 to 2.83 Å [MnSe₆ octahedron, angles 81 to 100°]", "Sn": "4 Se (1 at 2.51, 2 at 2.54 and 1 at 2.55 Å) [SnSe₄ tetrahedron, angles 100 to 118°]", "Se1": "1 Sn at 2.55 Å and 3 Mn (1 at 2.62 and 2 at 2.74 Å)", "Se2": "1 Sn at 2.51 Å and 3 Mn (2 at 2.63 and 1 at 2.69 Å)", "Se3": "1 Sn at 2.54 Å and 3 Mn (1 at 2.70, 1 at 2.76 and 1 at 2.83 Å)"}, "shortest_distances_of_other_pairs_Å": {"Mn–Sn": 3.56, "Mn–Mn": 3.89}, "lowest_mixture_of_other_formulas": [{"formula": "MnSe", "space_group": "P6_3/mmc", "share_of_atoms": 0.571, "formation_energy_eV_per_atom": -0.93, "structure_is_from": "the Materials Project"}, {"formula": "SnSe2", "space_group": "P-3m1", "share_of_atoms": 0.429, "formation_energy_eV_per_atom": -0.443, "structure_is_from": "the Materials Project"}], "energy_above_that_mixture_meV_per_atom": 35}, "notes_on_the_results": {"notes": ["DFT reaches this structure both by itself and after a learned potential has taken the relaxation's first steps. No distortion of lower symmetry was looked for, except any that an order of spins or orbitals brings, so the crystal may be unstable against one.", "Through its 6 Se, Mn1 shares edges with 4 Mn and 2 Sn, and corners with 4 Mn (Mn–Se–Mn 127 to 133°) and 2 Sn. Through its 6 Se, Mn2 shares edges with 2 Mn and 1 Sn, and corners with 8 Mn (Mn–Se–Mn 127 to 134°) and 4 Sn. Through its 4 Se, Sn shares edges with 3 Mn, and corners with 6 Mn.", "The relaxed crystal is itself among the listed phases, one from the Materials Project, and the Materials Project or the COD lists a sample in its space group.", "The band gap is indirect, from the zone-boundary point k = (0.5, 0, 0) to a point near k = (0.11, 0, 0.39). The least direct gap lies at a point near k = (0.03, 0, 0.41). Here k is in the reciprocal axes of the conventional cell."]}, "run_times": {"relaxation_and_ground_state": ["The learned potential PET-OMat, first guess at the structure, which DFT may not use (28 atoms): 8 s on 4 vCPUs (Intel Xeon).", "r²SCAN+rVV10 single point, 38 runs (spin-polarised): from 20 s (28 atoms, 36 k-points, light settings) to 60 s (28 atoms, 72 k-points) on 16 vCPUs (AMD EPYC), summing to 23 min.", "r²SCAN+rVV10 relaxation, 5 runs (28 atoms, spin-polarised): from 29 s (36 k-points, 2 steps) to 2.4 min (72 k-points, 12 steps) on 16 vCPUs (AMD EPYC), summing to 5.3 min.", "r²SCAN+rVV10 single point with band energies, 5 runs (28 atoms, spin-polarised): from 32 s (16 k-points, bands at 14 k-points) to 1.9 min (72 k-points, bands at 95 k-points) on 16 vCPUs (AMD EPYC), summing to 5.2 min.", "r²SCAN+rVV10+SOC single point with band energies (28 atoms, 16 k-points, bands at 14 k-points): 13 min on 16 vCPUs (AMD EPYC).", "Together these used 13 vCPU-hours."]}}